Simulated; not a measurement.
{"step": "H in the O vacancy → the vacancy + H on a nearby anion, in a cell of charge +1", "site": "a vacancy of O", "place": "2.0 Å into the amorphous SiO₂ from interface 3, the second interface of SiO₂ with HfO₂", "stack": "HfO₂/SiO₂ on Si(110)", "model": "The clean cell has 290 atoms and is 10.9 × 11.5 Å in the plane. It repeats 15 Å of Si, 5 Å of amorphous SiO₂, 10 Å of amorphous HfO₂ and 5 Å of amorphous SiO₂, with no vacuum. The cell is a periodic stack of 15 Å of Si(110), at its own r²SCAN lattice in the plane, and 10 Å of amorphous HfO₂, of about 8.9 g/cm³, with 5 Å of amorphous SiO₂ between them on each side. The channel's two faces have 20 Si–O and 4 Si–H bonds. The film has just enough oxygen to close every shell. The learned potentials NEP89 and PET-MAD melted the film and cooled it over about 160 ps, with restraints that kept the faces' chosen bonds, the layers and a small dipole, and kept it from crystallising. It was chosen from several such quenches for a clean gap and a weak field in the channel, in r²SCAN. r²SCAN made and undid 24 defects in it, to let it settle, and relaxed its atoms and its period. A real interface has many local structures, and this is only one model.", "method": "Plane-wave PAW DFT in our DFT code, with waves that fade out about a cutoff of 510 eV and end at 561, the one k-point (¼, ¼, ¼) and 0.01 eV of Gaussian smearing. A model of springs sketched routes for this step, with its possible partners and the sides from which they meet. A learned potential followed those, and proposed 4 routes. The meta-GGA r²SCAN took a single point at each one's top, and relaxed the ends of each, with all atoms free in a fixed lattice. It ran a climbing-image nudged elastic band of five inner images on 3 of them, and the one with about the lowest top is given, with a preference for the named bonds and for low ends. The screened hybrid HSE06 then relaxed that route's ends and band again. The values in the double range-separated hybrid HISS are single points on HSE06's structures. A charge's periodic images are removed by this study's own solution of Komsa and Pasquarello's model for layered dielectrics. A band edge is the bulk's in the same functional, lined up by the potential in its layer. Every functional's start, top and end were solved with a search for lower electronic states. This is one step at one site of one model, and another mechanism can be lower. The energies have no vibrations, tunnelling or temperature.", "known_errors": "Against 10 measured activation energies of H₂'s reaction with dangling bonds and of the H's loss, with zero-point terms, HSE06 was 0.35 eV off on average (16% of their size). That missed our marks, but beat predicting no change between like cases. The others' mean misses were: HISS 0.36 eV (17%), r²SCAN 0.39 eV (18%). At the Si and Ge of a channel, its barriers counted from H₂ in the gas were on average 0.33 eV too low (21%), and its energies to free an H atom 0.48 eV too high (18%). Some of the measured barriers count from H₂ dissolved in the oxide, which could move that first error by 0.1 eV (6%) either way. Those are all in Si, SiGe, SiC or SiO₂, and no other material's, passivant's or step's energy was checked. In 162 cases drawn at random, a wider search from another seed found a top over 0.1 eV lower in r²SCAN for 11, by up to 1.05 eV (65% of its barrier). In 124 cases, VASP's r²SCAN barrier on the same structures differed by 0.01 eV on average (0.9%).", "notes": ["In r²SCAN another route's end, with the products placed otherwise, lies 1.15 eV under this one's, so the barrier from there is that much higher.", "The two paths differ in whether O129–Hf249 changes, so some of the functionals' spread may come from that."], "conventions": "The reaction energy is the end's less the start's. Each is this route's own local minimum, with the reactants or the products side by side, and their lowest form can lie well under it. Atoms keep their numbers in the clean stack, but for added ones and the site's own H, which follow those, and z runs across the layers. Each near atom is given in one periodic image, so a bond may cross the cell's edge. An IAO charge is an atom's charge in our DFT code's intrinsic atomic orbitals. This thin cell's gap is wider than the bulk's, so it can hold a carrier on atoms that it would leave in a thick layer.", "bonds_in_HSE06": {"broken": ["Si192–H291", "Hf249–H291"], "formed": ["O129–H291", "Si192–Hf249"]}, "barrier_eV": {"HSE06": 2.64, "HISS": 2.9, "r²SCAN": 2.67}, "reverse_barrier_eV": {"HSE06": 0.41, "HISS": 0.47, "r²SCAN": 0.34}, "reaction_energy_eV": {"HSE06": 2.24, "HISS": 2.43, "r²SCAN": 2.33}, "agreement_of_the_functionals": {"spread_of_the_barrier": "0.26 eV, or 10% of HSE06's barrier", "all_give_the_reaction_energy_one_sign": true}, "paths": {"HSE06": {"distance_along_it_angstrom": [0.0, 1.28, 2.45, 3.67, 4.55, 5.54, 6.55], "uncorrected_energy_eV": [0.0, 0.14, 0.37, 2.64, 2.55, 2.41, 2.23], "lengths_angstrom": {"O129–H291": [3.11, 2.72, 2.4, 1.16, 1.0, 0.97, 0.98], "Si192–Hf249": [3.72, 3.62, 3.37, 3.08, 3.15, 3.17, 3.13], "Si192–H291": [1.57, 1.56, 1.53, 2.29, 2.73, 3.23, 4.01], "Hf249–H291": [2.28, 2.27, 2.3, 2.45, 2.58, 2.86, 3.48]}}, "r²SCAN": {"distance_along_it_angstrom": [0.0, 0.97, 2.12, 3.24, 4.29, 5.82, 7.16], "uncorrected_energy_eV": [0.0, 0.06, 0.24, 0.65, 2.67, 2.58, 2.32], "lengths_angstrom": {"O129–Hf249": [2.81, 2.85, 2.93, 3.19, 3.19, 3.29, 3.29], "O129–H291": [3.11, 2.88, 2.54, 2.18, 1.09, 0.98, 0.98], "Si192–Hf249": [3.71, 3.67, 3.51, 3.2, 3.04, 3.18, 3.12], "Si192–H291": [1.57, 1.57, 1.54, 1.55, 2.41, 3.0, 4.0], "Hf249–H291": [2.26, 2.24, 2.28, 2.3, 2.49, 2.68, 3.46]}}}, "hydrogen's_vibrations_in_r²SCAN": {"moving_atoms_with_all_others_held": ["H291"], "harmonic_modes_per_cm": {"start": [793, 843, 1782], "top": [774, 1244, 1603], "end": [624, 1170, 3386]}, "note": "The top's unstable mode needs atoms that are held here, so it isn't among these, and the top's zero-point term keeps a mode too many.", "zero_point_energy_to_add_eV": {"barrier": {"H": 0.013, "D": 0.009}, "reverse_barrier": {"H": -0.097, "D": -0.068}, "reaction_energy": {"H": 0.109, "D": 0.077}}}, "rates": {"about": "Estimates as (kT/h) exp(−barrier/kT), with any zero-point term above, and with no entropy or tunnelling. They are for atoms that already lie as at that end, so the supply of a reactant isn't in them. A barrier under 0.15 eV has none, nor has a path with no top between its ends, or an end that is held or that lies over a dip. The isotope ratio is from the harmonic partition functions of the modes above. An error of 0.1 eV is a factor of 18 at 125 °C, and of 6 at 400 °C.", "forward at 125 °C": {"log10_per_second": {"HSE06": -20.7, "HISS": -24.0, "r²SCAN": -21.0}, "spread_in_decades": 3.3, "rate_over_that_with_D_for_every_moving_H": 0.9}, "forward at 400 °C": {"log10_per_second": {"HSE06": -6.7, "HISS": -8.7, "r²SCAN": -6.9}, "spread_in_decades": 2.0, "rate_over_that_with_D_for_every_moving_H": 1.0}, "reverse at 125 °C": {"log10_per_second": {"HSE06": 9.0, "HISS": 8.2, "r²SCAN": 9.8}, "spread_in_decades": 1.6, "rate_over_that_with_D_for_every_moving_H": 2.3}, "reverse at 400 °C": {"log10_per_second": {"HSE06": 10.8, "HISS": 10.4, "r²SCAN": 11.3}, "spread_in_decades": 0.9, "rate_over_that_with_D_for_every_moving_H": 1.6}}, "electrons_in_HSE06": {"gap of Si, eV": 1.13, "start": {"iao_charges": {"H291": -0.28, "Si192": 1.68, "Hf249": 1.68, "O129": -0.92}, "localised orbitals over the valence edge of Si": [{"eV": 1.79, "spin": "both", "filling": 0.0, "largest_shares": {"Hf249": 0.27, "H291": 0.14, "Si192": 0.05}}]}, "top": {"iao_charges": {"H291": 0.21, "Si192": 1.22, "Hf249": 1.54, "O129": -0.79}, "localised orbitals over the valence edge of Si": [{"eV": -2.47, "spin": "both", "filling": 1.0, "largest_shares": {"Si192": 0.12, "H291": 0.12, "O159": 0.04, "Hf249": 0.04}}]}, "end": {"iao_charges": {"H291": 0.45, "Si192": 1.12, "Hf249": 1.47, "O129": -0.75}, "localised orbitals over the valence edge of Si": [{"eV": -1.93, "spin": "both", "filling": 1.0, "largest_shares": {"Si192": 0.19, "Hf249": 0.1, "O159": 0.04, "O138": 0.04}}]}}, "ends_in_HSE06": {"start": [{"atom": "H291", "bonds_angstrom": {"Si192": 1.568, "Hf249": 2.281}, "bond_angles_degrees": [149.5]}, {"atom": "Si192", "bonds_angstrom": {"H291": 1.568, "O138": 1.586, "O159": 1.586, "O112": 1.597}, "bond_angles_degrees": [103.3, 107.1, 110.1, 110.4, 111.7, 113.8]}, {"atom": "Hf249", "bonds_angstrom": {"O180": 1.945, "O182": 1.968, "O222": 2.042, "O269": 2.133, "H291": 2.281}}, {"atom": "O129", "bonds_angstrom": {"Si246": 1.656, "Si239": 1.657}, "bond_angles_degrees": [131.3]}], "end": [{"atom": "H291", "bonds_angstrom": {"O129": 0.979}}, {"atom": "Si192", "bonds_angstrom": {"O138": 1.643, "O159": 1.644, "O112": 1.676, "Hf249": 3.128}, "bond_angles_degrees": [101.6, 101.6, 102.0, 104.5, 109.5, 133.5]}, {"atom": "Hf249", "bonds_angstrom": {"O182": 1.953, "O180": 1.955, "O222": 2.048, "O269": 2.366, "Si192": 3.128}}, {"atom": "O129", "bonds_angstrom": {"H291": 0.979, "Si239": 1.761, "Si246": 1.783}, "bond_angles_degrees": [105.0, 109.6, 132.9]}]}, "near_atoms_in_HSE06_angstrom": {"start": {"H291": [-0.35, -1.87, -0.33], "O129": [0.6, 1.07, 0.04], "Si239": [0.56, 1.04, 1.69], "Si192": [-1.5, -2.53, 0.51], "Hf249": [0.32, -0.72, -2.19], "Si246": [1.38, 2.07, -1.02], "O117": [1.25, -0.34, 2.22], "O110": [-0.98, 1.04, 2.18], "O269": [0.9, 1.31, -2.44], "O180": [2.2, -1.04, -1.82], "O159": [-2.73, -1.55, 0.27], "O112": [-1.07, -2.65, 2.04], "O138": [-1.8, -3.94, -0.14], "O266": [-3.38, 0.41, -1.17], "O179": [2.97, 1.93, -0.84], "O115": [1.34, 2.38, 2.17], "O222": [-1.21, -0.13, -3.41], "O273": [1.01, 3.61, -1.05], "O148": [-2.69, 2.71, -0.09], "O182": [0.49, -2.01, -3.66], "Si151": [3.53, -0.82, -2.75], "Si214": [-1.4, -5.03, -1.26], "Si235": [-2.51, 4.24, 0.46], "O150": [3.03, -0.41, -4.21], "O139": [0.19, -5.11, -1.33], "Hf259": [-0.58, -1.16, -5.34]}, "top, those over 0.1 Å from the start": {"H291": [0.0, 0.0, 0.0], "O129": [0.55, 1.01, 0.17], "Si239": [0.57, 1.13, 1.88], "Si192": [-1.18, -1.93, 0.35], "Hf249": [0.21, -0.98, -2.23], "Si246": [1.36, 1.96, -1.04], "O117": [1.24, -0.25, 2.36], "O110": [-0.98, 1.16, 2.27], "O269": [0.79, 1.17, -2.38], "O180": [2.13, -1.14, -1.86], "O112": [-0.97, -2.52, 1.88], "O138": [-0.98, -3.13, -0.77], "O266": [-3.29, 0.56, -0.96], "O179": [2.94, 1.8, -0.79], "O115": [1.37, 2.48, 2.2], "O222": [-1.26, -0.25, -3.45], "O273": [1.04, 3.51, -1.06], "O148": [-2.66, 3.11, -0.36], "O182": [0.39, -2.22, -3.74], "Si214": [-1.22, -4.68, -1.31], "Si235": [-2.52, 4.54, 0.45], "O150": [3.01, -0.55, -4.23], "O139": [0.25, -5.29, -1.36], "Hf259": [-0.62, -1.26, -5.38]}, "end, those over 0.1 Å from the start": {"H291": [-0.54, 1.6, 0.05], "O129": [0.4, 1.35, 0.17], "Si239": [0.6, 1.18, 1.91], "Si192": [-1.3, -2.33, 0.23], "Hf249": [0.18, -0.99, -2.18], "O117": [1.31, -0.21, 2.25], "O110": [-0.95, 1.19, 2.29], "O269": [0.78, 1.29, -2.35], "O180": [2.1, -1.1, -1.83], "O112": [-0.93, -2.5, 1.86], "O138": [-1.74, -3.86, -0.18], "O179": [2.92, 1.83, -0.76], "O115": [1.41, 2.51, 2.25], "O182": [0.37, -2.19, -3.7], "Si151": [3.44, -0.9, -2.73], "O150": [2.97, -0.55, -4.22]}}, "other_routes_in_r²SCAN": ["Its top lies 0.20 eV over the given one's.", "Its top lies 0.27 eV over the given one's."], "run_times": ["r²SCAN relaxation in our DFT code (290 atoms): 198 s on 16 vCPUs (AMD EPYC).", "r²SCAN single point with a search for lower states in our DFT code, 4 runs (290 atoms): 184 to 444 s each on 32 vCPUs (AMD EPYC, Intel Xeon).", "sketches of the reaction's routes from a model of springs: 5 s on 2 vCPUs (AMD EPYC).", "searches for saddles and their ends with a learned potential, and not DFT (290 atoms): 31 s on one shared H100.", "r²SCAN single point in our DFT code, 4 runs (290 atoms): 73 to 173 s each on 16 vCPUs (AMD EPYC, AMD EPYC 9755, Intel Xeon).", "r²SCAN relaxation of a reaction's end in our DFT code, 8 runs (290 atoms): 264 to 613 s each on 16 vCPUs (AMD EPYC, Intel Xeon, Intel Xeon 6975P-C).", "r²SCAN elastic band in our DFT code, 3 runs (290 atoms): 1,279 to 1,471 s each on 32 vCPUs (Intel Xeon).", "HSE06 relaxation in our DFT code (290 atoms): 464 s on 32 vCPUs (AMD EPYC).", "HSE06 single point with a search for lower states in our DFT code (290 atoms): 86 s on one H200.", "HSE06 relaxation of a reaction's end in our DFT code, 2 runs (290 atoms): 367 to 509 s each on 32 vCPUs (AMD EPYC).", "HSE06 elastic band in our DFT code (290 atoms): 191 s on one H100.", "HSE06 single point with a search for lower states in our DFT code, 3 runs (290 atoms): 71 to 74 s each on one H100.", "HISS single point with a search for lower states in our DFT code, 3 runs (290 atoms): 92 to 95 s each on one H100.", "HISS single point with a search for lower states in our DFT code (290 atoms): 100 s on one H200.", "r²SCAN displacements of hydrogen in our DFT code, 3 runs (290 atoms): 422 to 661 s each on 16 vCPUs (AMD EPYC, Intel Xeon)."]}